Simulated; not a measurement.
{"formula": "Be3Fe4Si3O12Se", "space_group": "P2", "property": "relaxed structure and formation energy", "method": {"name": "r²SCAN+U (U = 2.5 eV on Fe)", "program": "dft", "known_error": "On oxides and halides with a U in our tests, it missed measured formation enthalpies by 0.03 eV per atom and volumes by 1% on average. Its competing phases and elements may have used any of our builds. Put on one zero, their energies agreed within 0.13 meV per atom in nine of ten, but about one magnetic run in fifty ended in another state."}, "notes": ["A learned potential took the relaxation's first steps, and DFT finished it. No distortion of lower symmetry was looked for, except any that an order of spins or orbitals brings, so the crystal may be unstable against one.", "The hull is built from a list of measured and predicted phases of these elements, in the same method. Most of those were relaxed by a learned potential and then loosely by DFT, which in a few left the potential's cell as it was.", "The energies of the metals with a U, and of O₂, F₂ and Cl₂, each have a shift that is fitted to measured formation enthalpies.", "A label such as Be1 counts that element's sites, in the structure's order.", "In our tests on oxides, the gap in r²SCAN with a U missed measured ones by 0.5 eV on average, and was about as often too wide as too narrow.", "r²SCAN+U can choose the wrong magnetic order, or give one to a crystal that really has none.", "With a U, an order of the d orbitals can distort a crystal far more than it really does."], "caution": "Some of these results are doubtful; see the notes after them.", "values": {"formation_energy_eV_per_atom": -2.464, "energy_above_hull_meV_per_atom": 0, "band_gap_eV": 3.02, "gap_is_direct": true, "least_direct_gap_eV": 3.02, "density_g_per_cm3": 3.56, "volume_Å3_per_atom": 12.27, "magnetic_order": "antiferromagnetic", "kind_of_order_is_decided_in_this_method": true, "net_moment_μB_per_formula_unit": 0.0, "dimensions_of_bonding": 3, "is_polar": true, "nearest_neighbours_Å": {"Be–O": 1.62, "Si–O": 1.63, "Fe–O": 2.01, "Fe–Se": 2.5}, "neighbours": {"Be1, Be2, Be3 and Be4": "4 O at 1.62 to 1.64 Å [BeO₄ tetrahedron, angles 107 to 114°]", "Fe1, Fe2, Fe3 and Fe4": "3 O at 2.01 to 2.04 Å and 1 Se at 2.50 to 2.51 Å [FeO₃Se tetrahedron, angles 101 to 116°]", "Si1, Si2, Si3 and Si4": "4 O at 1.63 Å [SiO₄ tetrahedron, angles 107 to 114°]", "O1, O2, O3, O4, O5, O6, O7, O8, O9, O10, O11 and O12": "1 Si at 1.63 Å, 1 Be at 1.62 to 1.64 Å and 1 Fe at 2.01 to 2.04 Å", "Se1 and Se2": "4 Fe at 2.50 to 2.51 Å"}, "shortest_distances_of_other_pairs_Å": {"Be–Si": 2.91, "Be–Fe": 3.06, "Fe–Si": 3.07}, "lowest_mixture_of_other_formulas": [{"formula": "Be2SiO4", "space_group": "R-3", "share_of_atoms": 0.457, "formation_energy_eV_per_atom": -3.096, "structure_is_from": "the Materials Project"}, {"formula": "Fe2SiO4", "space_group": "Pnma", "share_of_atoms": 0.457, "formation_energy_eV_per_atom": -2.203, "structure_is_from": "the Materials Project"}, {"formula": "FeSe", "space_group": "P4/nmm", "share_of_atoms": 0.087, "formation_energy_eV_per_atom": -0.258, "structure_is_from": "the Materials Project"}], "energy_above_that_mixture_meV_per_atom": -22}, "measured": ["Measured at an unlisted temperature, in space group P-43n: a = 8.284 Å (Armstrong et al., Journal of Materials Chemistry 13, 1229, 2003; COD 7222414). The relaxed volume is 0.7% smaller. The relaxed crystal is less symmetric than the measured one: its cell's shape differs by strains of up to 0.9%, and its atoms are displaced by up to 0.09 Å.", "Measured on Be3Fe4Si3SeO12 (P-43n): volume 12.36 Å³/atom (diffraction)."], "structure": {"cell": {"a": 8.254, "b": 8.272, "c": 8.267, "beta": 90.92}, "sites": [["Be", "1a", 0, 0, 0], ["Be", "1a", 0, 0.4995, 0], ["Be", "2e", 0.2501, 0.2511, 0.5014], ["Be", "2e", 0.4969, 0.7502, 0.7497], ["Fe", "2e", 0.1727, 0.93, 0.327], ["Fe", "2e", 0.1746, 0.5782, 0.6779], ["Fe", "2e", 0.3262, 0.0783, 0.8217], ["Fe", "2e", 0.3264, 0.4297, 0.1727], ["Si", "1d", 0.5, 0.4986, 0.5], ["Si", "1d", 0.5, 0.9987, 0.5], ["Si", "2e", 0.0035, 0.2506, 0.75], ["Si", "2e", 0.25, 0.7514, 0.9983], ["O", "2e", 0.0838, 0.3904, 0.1436], ["O", "2e", 0.0847, 0.1073, 0.8598], ["O", "2e", 0.1349, 0.1665, 0.3648], ["O", "2e", 0.1389, 0.6096, 0.9165], ["O", "2e", 0.1434, 0.891, 0.0855], ["O", "2e", 0.1472, 0.3348, 0.6462], ["O", "2e", 0.3526, 0.8352, 0.8541], ["O", "2e", 0.3575, 0.3902, 0.4145], ["O", "2e", 0.3606, 0.1089, 0.5832], ["O", "2e", 0.3651, 0.6663, 0.1355], ["O", "2e", 0.4157, 0.6063, 0.6404], ["O", "2e", 0.4157, 0.8899, 0.3574], ["Se", "1b", 0, 0.7529, 0.5], ["Se", "1c", 0.5, 0.2532, 0]], "relaxed_in": "r²SCAN+U (U = 2.5 eV on Fe)", "before_relaxation": {"source": "a measured one from the Crystallography Open Database", "space_group": "P-43n", "cell": {"a": 8.284}, "sites": [["Be", "6c", 0.25, 0.5, 0], ["Fe", "8e", 0.1749, 0.1749, 0.1749], ["Si", "6d", 0.25, 0, 0.5], ["O", "24i", 0.0802, 0.3594, 0.6386], ["Se", "2a", 0, 0, 0]]}}, "notes_on_the_results": {"notes": ["The crystal's structure is within 0.1 Å of space group Ccc2.", "The crystal's relaxation began in space group P-43n with 46 atoms in the primitive cell, and didn't keep that symmetry.", "Through its 4 O, each Be shares corners with 4 Fe and 4 Si. Through its 3 O and 1 Se, each Fe shares corners with 3 Be, 3 Fe (Fe–Se–Fe 109 to 110°) and 3 Si. Through its 4 O, each Si shares corners with 4 Be and 4 Fe.", "The formation energy is relative to hcp Be, Fe's fitted energy, diamond Si, O₂'s fitted energy and trigonal Se.", "No other structure of this formula was found to lie lower.", "Occupations of the d shells' natural orbitals, out of 1 for each spin, with U = 2.5 eV on Fe: Fe4, majority 1.00 × 3, 0.99 × 2 and minority 0.99, 0.09, 0.08, 0.06, 0.03; Fe2, majority 1.00 × 3, 0.99 × 2 and minority 0.99, 0.09, 0.08, 0.06, 0.03; Fe3, majority 1.00 × 3, 0.99 × 2 and minority 0.99, 0.09, 0.08, 0.06, 0.03; Fe1, majority 1.00 × 3, 0.99 × 2 and minority 0.99, 0.09, 0.08, 0.06, 0.03.", "The electrons with a U may settle in several states, and this is the lowest that a search found in this cell. The orbitals with a U have less symmetry than the starting structure, and the atoms were free to follow.", "The band gap is direct, at the zone-boundary point k = (0, 0.5, 0.5). Here k is in the reciprocal axes of the conventional cell."]}, "run_times": {"relaxation_and_ground_state": ["The learned potential PET-OMat, first guess at the structure, which DFT may not use (46 atoms): 8 s on 4 vCPUs (AMD EPYC).", "r²SCAN+U single point (46 atoms, 3×3×3 k-mesh, spin-polarised): 2.4 min on 4 vCPUs (AMD EPYC).", "r²SCAN+U search for the lowest filling of the orbitals, 3 runs (46 atoms, 4 k-points, spin-polarised, light settings): 69 s to 20 min each on 4 vCPUs (AMD EPYC), summing to 33 min.", "r²SCAN+U single point, 4 runs (46 atoms): from 25 s (16 k-points, light settings) to 3.9 min (3×3×3 k-mesh, spin-polarised) on 4 vCPUs (AMD EPYC), summing to 8.1 min.", "r²SCAN+U single point, 55 runs (spin-polarised): from 16 s (46 atoms, 16 k-points, light settings) to 2.6 min (46 atoms, 90 k-points) on 16 vCPUs (AMD EPYC), summing to 26 min.", "r²SCAN+U relaxation, 5 runs (46 atoms, spin-polarised): from 81 s (3×3×3 k-mesh, 6 steps) to 3.8 min (90 k-points, 4 steps) on 16 vCPUs (AMD EPYC), summing to 10 min.", "r²SCAN+U single point with band energies, 2 runs (46 atoms, 90 k-points, spin-polarised): 1.9 min (bands at 7 k-points) and 3.5 min (bands at 78 k-points) on 16 vCPUs (AMD EPYC).", "Together these used 14 vCPU-hours."]}}